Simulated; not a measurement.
{"formula": "Y3In5", "space_group": "Cmmm", "property": "optical response and colour of a metal", "method": {"name": "r²SCAN", "program": "dft", "known_error": "In our tests on 21 metals, its reflectance near 633 nm missed the measured one by 4 percentage points in the median, but by 19 to 28 in copper, TiN and AuAl₂, and in an earlier test by 38 in VN."}, "notes": ["The spectrum is that of independent particles, without local fields or spin–orbit coupling. The free electrons' damping isn't calculated, but taken as 0.1 eV. The transitions between bands are smeared by 0.1 eV, and their lifetimes, which would smooth peaks and dips, are left out.", "A reflectance is a flat surface's at normal incidence, and the colour is that of its mirror reflection in daylight. They and ε are means over polarisations. The film is free-standing and has that mean ε, and the sunlight is AM1.5G. The sphere is far smaller than the wavelength, and a value for a range is a mean over photon energy.", "The lowest plasmon is taken as the first energy at which ε₁ rises through zero with an ε₂ under 2, or under 5 if that zero is sharp. The strongest peak of energy loss can lie far higher. Over 8 eV ε₁ often grazes zero, so the plasmon can be many eV wide, and another zero could have counted. Its energy hasn't been tested against measurement."], "caution": "The crystal's structure or ground state is in some doubt; see the notes after the results.", "values": {"unscreened_plasma_energy_of_free_electrons_eV": 3.91, "least_unscreened_plasma_energy_over_polarisations_eV": 3.82, "polarisation_of_plasmon_and_onset": "none, as they are those of the mean ε", "lowest_plasmon_eV": 12.31, "interband_onset_eV": null, "reflectance_percent": {"450 nm": 58, "550 nm": 57, "633 nm": 58, "650 nm": 59}, "permittivity_at_633_nm": {"ε1": -3.0, "ε2": 22}, "interband_ε2": {"0.5 eV": 59, "0.75 eV": 49, "1 eV": 45, "1.25 eV": 37, "1.5 eV": 29, "2 eV": 21, "3 eV": 15, "5 eV": 6.9}, "plasmonic_quality_−ε1/ε2_at_633_nm": 0.14, "colour_CIELAB": {"L*": 80, "a*": 0, "b*": 0, "C*": 1}, "sunlight_absorbed_by_an_opaque_piece_percent": 37, "daylight_through_a_10_nm_film_percent": 21, "width_of_hyperbolic_range_eV": 0.0, "absorption_of_a_small_sphere_in_water_um2_per_um3": {"400 to 700 nm": 15, "700 to 1350 nm": 4.4}, "mean_interband_ε2_from_800_to_2500_nm": 43}, "structure": {"cell": {"a": 9.139, "b": 9.472, "c": 4.737}, "sites": [["Y", "2a", 0, 0, 0], ["Y", "4j", 0, 0.274, 0.5], ["In", "2b", 0.5, 0, 0], ["In", "4e", 0.25, 0.25, 0], ["In", "4h", 0.2341, 0, 0.5]], "relaxed_in": "r²SCAN", "starting_structure": "a calculated one from the Alexandria database"}, "ground_state": {"method": "r²SCAN", "program": "dft", "energy_above_hull_meV_per_atom": 64, "magnetic_order": "none"}, "notes_on_the_results": {"notes": ["The free electrons' plasma energy is 3.91 eV (3.8 along a, 3.9 along b and 4.0 along c). With the transitions between bands, the lowest plasmon lies at 12.31 eV, where the mean ε₁ rises through zero and ε₂, with the free electrons' part, is 0.20.", "The mean ε₂ of the transitions between bands is already over 1 at 0.3 eV, the lowest energy that is looked at, so no onset is given. A clear window, in which it stays under 1 just above the plasmon, is looked for only where the plasmon lies under 5 eV.", "At 633 nm, by axis, ε is −4.3 + 17i along a, −4.9 + 20i along b and 0.11 + 28i along c. Depending on the polarisation, it reflects 57% along a, 59% along b and 59% along c, a contrast of 2 points.", "The absorption of a small sphere of it in water has no strong, clear peak between 0.5 and 5 eV, but rises to 76 μm² per μm³ by 5 eV. The sphere's plasmon needs ε₁ near −3.5 and a small ε₂.", "From 0.77 eV to 1.43 eV, ε₁ is negative for one polarisation and positive for another, and that is the widest of several such stretches. But to count as hyperbolic it has to be larger in size than ε₂ in both, and no such range is 0.05 eV wide. Within that stretch it comes nearest at 0.96 eV, where ε is −10 + 48i along a, −5.3 + 55i along b and 6.4 + 38i along c.", "The remaining notes are on the crystal's structure and ground state.", "The crystal lies 64 meV per atom above another structure of this formula, one from the Materials Project in space group Pnma."]}, "run_times": {"this_property": ["r²SCAN single point with independent-particle optics (8 atoms, 300 k-points, 150-point k-mesh for the optics, 123 bands, k·p interpolation between the k-points): 2.0 min on 4 vCPUs (Intel Xeon)."]}}